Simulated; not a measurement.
{"formula": "TlCa2PuCl8", "space_group": "P2/m", "property": "orbital make-up of the electronic states", "method": {"name": "r²SCAN+U (U = 1 eV on Pu), with Löwdin's projections of the states", "program": "dft", "known_error": "We haven't tested it with a U on an f shell, and without a U another choice of orbitals often changes a share by 10 to 60% of itself, and typically moves a centre by 0.1 eV, or by 0.3 for an early metal's d and 0.7 for a metal's p."}, "notes": ["The DFT code projects the states on free atoms' orbitals, made orthogonal by Löwdin's method, and our own script averages over energy, so counts and shares are approximate.", "A shell's centre is the mean energy of the middle 80% of its filled states, over all its element's atoms, and its marks are the means around their 10% and 90% points. Its count includes its share of the bonds, so a formally empty shell has one too.", "Energies are from the valence-band top, and states are counted down to −12 eV, or −17 for Tl 6s, Tl 6p, Pu 6d and Cl 3p. A shell may have gaps between its marks, so its centre is a mean and needn't be a level. Weight in a distant band can pull a mark far out, and the centre too.", "The U lowers the filled states of the shell that it acts on and raises the empty ones, so these figures depend on its size.", "In reality the 5f states of Pu are much changed by spin–orbit coupling and by correlation, which are left out, so their figures are only a rough guide.", "The shares of the highest filled and the lowest empty state are means over any states that are degenerate with them. Those within 0.3 eV can differ, since a flatter band nearby can outweigh that state.", "The rest of the states lies in shells that aren't named, such as most elements' outer s, or in no orbital, as between the atoms. Most metals' empty p shells aren't projected on, so their neighbours' counts and shares take in part of that weight.", "The empty d shell of Ca is projected on for the shares, and not for the counts.", "The d shells of Ca and Pu are wide enough to take in part of the neighbours' states, so their weight in the filled states can be too high.", "These states are calculated without spin–orbit coupling, which would split Tl 6p.", "The remaining notes are on the crystal's structure and ground state.", "With spin–orbit coupling a gap in r²SCAN+U is usually too narrow, so it needn't be nearer the real one than the gap without.", "r²SCAN+U can choose the wrong magnetic order, or give one to a crystal that really has none."], "caution": "The crystal's structure or ground state is in some doubt; see the notes after the results.", "structure": {"cell": {"a": 6.457, "b": 8.625, "c": 6.643, "beta": 90.35}, "sites": [["Tl", "1a", 0, 0, 0], ["Ca", "2l", 0.5, 0.2457, 0.5], ["Pu", "1b", 0, 0.5, 0], ["Cl", "2m", 0.2738, 0, 0.6254], ["Cl", "2n", 0.267, 0.5, 0.6645], ["Cl", "4o", 0.2526, 0.2832, 0.1655]], "relaxed_in": "r²SCAN+U (U = 1 eV on Pu)", "starting_structure": "a calculated one from the Alexandria database"}, "values": {"filled_shells": {"Tl 6s": {"electrons_per_atom": 2.0, "centre_eV": -3.06, "lower_mark_eV": -4.8, "upper_mark_eV": -0.5}, "Tl 6p": {"electrons_per_atom": 0.7, "centre_eV": null, "lower_mark_eV": null, "upper_mark_eV": -2.0}, "Pu 6d": {"electrons_per_atom": 1.7, "centre_eV": null, "lower_mark_eV": null, "upper_mark_eV": -2.5}, "Pu 5f": {"electrons_per_atom": 5.2, "centre_eV": -0.67, "lower_mark_eV": -2.4, "upper_mark_eV": 0.0}, "Cl 3p": {"electrons_per_atom": 5.6, "centre_eV": -2.59, "lower_mark_eV": -3.7, "upper_mark_eV": -1.6}}, "shares_within_0.3_eV_of_the_valence_band_top_percent": {"Pu 5f": 89, "Cl 3p": 8, "Tl 6s": 2, "the rest": 1}, "shares_within_0.3_eV_of_the_conduction_band_bottom_percent": {"Pu 5f": 92, "Cl 3p": 6, "the rest": 2}, "shares_of_the_highest_filled_state_percent": {"Pu 5f": 95, "Cl 3p": 5, "the rest": 1}, "shares_of_the_lowest_empty_state_percent": {"Pu 5f": 94, "Cl 3p": 4, "Ca 3d": 1, "the rest": 2}, "other_spins_edge_below_the_valence_band_top_eV": 0.33, "other_spins_edge_above_the_conduction_band_bottom_eV": 1.66, "top_and_bottom_have_opposite_spins": false}, "ground_state": {"method": "r²SCAN+U", "program": "dft", "energy_above_hull_meV_per_atom": 58, "magnetic_order": "ferromagnetic", "kind_of_order_is_decided_in_this_method": false}, "notes_on_the_results": {"notes": ["Part of Tl 6p lies far down, among the s bands, which pull its lower mark down to −14.6 eV, and can pull its centre too, which comes out at −5.16 eV, so neither is given as a value.", "Part of Pu 6d lies far down, among the s bands, which pull its lower mark down to −14.9 eV, and can pull its centre too, which comes out at −5.93 eV, so neither is given as a value.", "The remaining notes are on the crystal's structure and ground state.", "The ground state's moments on plutonium are the spins alone, without the orbital moments that spin–orbit coupling brings. The real moments on plutonium, and their order, may be quite different, or they may vanish.", "The magnetic order is undecided, since the lowest states are too close to rank with confidence.", "The electrons with a U may settle in several states, and this is the lowest that a search found in this cell."]}, "run_times": {"this_property": ["r²SCAN+U single point with density of states, 2 runs (12 atoms, 48 k-points, 567-point k-mesh for the density of states, spin-polarised): 93 s to 1.8 min each on 16 vCPUs (Intel Xeon).", "Of these, the runs added for the analysis of the shells (methods run: r²SCAN+U) used 29 vCPU-minutes.", "Of these, the runs added for the analysis of the band edges (methods run: r²SCAN+U) used 25 vCPU-minutes.", "A calculation may also rest on runs that weren't added for it."]}}